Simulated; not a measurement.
{"formula": "Sr2NdBiO6", "space_group": "P2_1/c", "property": "refractive index and optical absorption", "method": {"name": "r²SCAN by independent particles, moved to HSE06's gap, without excitons, local fields, phonons or spin–orbit coupling", "program": "our DFT code"}, "notes": ["If p, d or f levels of Bi form a band edge, spin–orbit coupling mixes them, which can brighten a weak or forbidden transition, though not one that parity forbids. The 4f electrons of Nd are held in the core, so every transition from or to them is missing, and the real crystal can absorb light below these onsets.", "The onsets share the error of HSE06's gap. In our tests on six semiconductors with 4f electrons in the core, HSE06's gap was narrower than the measured one, mostly an edge of absorption, by 0.35 eV on average and by up to 0.6.", "The remaining notes are on the crystal's structure and ground state.", "Nd is calculated as trivalent, with its 4f electrons held in the core, so their moment and levels are left out. Its PAW file is pslibrary's, regenerated with an added f projector that was set by agreement with VASP.", "The gap in r²SCAN is usually too narrow, but the 4f levels that are left out, above all Pr's and Tb's, can really lie inside a wide gap, and make the real one narrower still.", "The ground state's values with spin–orbit coupling are our DFT code's without it, plus the changes that VASP finds in r²SCAN, since our DFT code can't add it with our PAW files that hold 4f electrons in the core."], "caution": "The crystal's structure or ground state is in some doubt; see the notes after the results.", "values": {"refractive_index_at_long_wavelengths": 1.99, "electronic_permittivity": 3.96, "refractive_index_at_589_nm": 2.05, "refractive_index_at_589_nm_by_polarisation": {"nearly perpendicular to the ab plane": 2.03, "along b": 2.05, "at 3° from a": 2.05}, "birefringence_at_long_wavelengths": 0.017, "birefringence_at_589_nm": 0.018, "abbe_number": 24, "onset_of_direct_absorption_at_1_per_μm_eV": 4.08, "onset_above_band_gap_eV": 0.48, "onset_of_direct_absorption_at_10_per_μm_eV": 4.33, "direct_absorption_at_589_nm_per_μm": 0, "efficiency_of_an_ideal_solar_cell_0.5_μm_thick_by_direct_absorption_percent": 0.0}, "structure": {"cell": {"a": 5.962, "b": 6.133, "c": 10.38, "beta": 124.77}, "sites": [["Sr", "4e", 0.263, 0.048, 0.7495], ["Nd", "2a", 0, 0, 0], ["Bi", "2d", 0.5, 0, 0.5], ["O", "4e", 0.1618, 0.0416, 0.2649], ["O", "4e", 0.2677, 0.6911, 0.0518], ["O", "4e", 0.3722, 0.217, 0.0583]], "relaxed_in": "r²SCAN", "starting_structure": "a measured one from the Crystallography Open Database"}, "ground_state": {"method": "r²SCAN", "program": "our DFT code", "energy_above_hull_meV_per_atom": 0, "magnetic_order_without_4f_moments": "none"}, "notes_on_the_results": {"notes": ["Every transition is moved up by 1.08 eV, which makes the least direct gap 3.89 eV, as in HSE06. The band gap in HSE06 is 3.59 eV, and without phonons nothing is absorbed between the two.", "The transition across r²SCAN's least direct gap, at Γ, is forbidden or nearly so: its Kane energy 2|p|²/m is under 0.01 eV. The first transition at that point whose mean Kane energy is 1 eV or more lies 0.45 eV higher.", "The polarisations' onsets lie close together: their spread, from where one reaches 1 per μm to where all do, is 0.02 eV.", "Up to 11 eV, the mean ε₂, smoothed, has peaks of 4.6 at 4.8 eV and 6.2 at 7.8 eV.", "The remaining notes are on the crystal's structure and ground state.", "Learned potentials relaxed some other structures of this formula and put them higher, and DFT didn't calculate them, so one may still be lower."], "on_the_method": {"known_error": "We have no test with 4f electrons held in the core, and in our tests on 54 other crystals with direct gaps over 1.2 eV, it missed the refractive index measured below the gap by 3% on average."}}, "run_times": {"this_property": ["Our DFT code, HSE06 single point with band energies (20 atoms, 36 k-points, bands at 9 k-points): 4.5 min on 16 vCPUs (AMD EPYC).", "Our DFT code, r²SCAN single point with independent-particle optics, 2 runs (20 atoms, 60 k-points): 34 s (1 k-point for the optics, 63 empty bands) and 9.0 min (95 empty bands) on 4 vCPUs (AMD EPYC).", "Together these used 1.8 vCPU-hours."]}}